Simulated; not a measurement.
{"series": "Loss of NH2 from MH3(NH2) as a radical, in the gas", "what_changes": "the central atom, M", "about": "These values are gathered from the members' own records, and the series may have further members that aren't given here. A pair of members is compared in the methods that have both. The methods disagree on it if two put it in opposite orders, each by more than any stated margin, and it's otherwise too close to tell if one is within that margin. Signs are counted likewise. A percentage is null where the mean size is within the margin. Agreement between methods doesn't show that they're right.", "quantities": [{"quantity": "the reaction's enthalpy at 298 K, in kJ/mol", "methods_and_checks": ["Single points, in Gaussian bases, on PBE0-D3(BJ) structures, with shared vibrational and spin–orbit terms. CCSD(T) is in a triple-zeta basis, with MP2's correction to quadruple zeta. A member may never have been made. The check that follows covers only the members that are marked as within it. On 36 measured main-group bond enthalpies (nearly all to H, halogens or alkyls, and none of them to Ga or In), ωB97M-V is off by a mean of 10 kJ/mol (3.1%), and passes the marks that were set beforehand."], "members": [{"member": "SiH3(NH2)", "ωB97M-V": 433.3, "PBE0-D3(BJ)": 411.3, "r²SCAN-D4": 399.6, "ωB97M(2)": 433.6, "CCSD(T)": 424.5}, {"member": "GeH3(NH2)", "ωB97M-V": 346.9, "PBE0-D3(BJ)": 339.1, "r²SCAN-D4": 327.1, "ωB97M(2)": 355.6, "CCSD(T)": 349.4}, {"member": "SnH3(NH2)", "ωB97M-V": 308.7, "PBE0-D3(BJ)": 299.0, "r²SCAN-D4": 288.1, "ωB97M(2)": 315.1, "CCSD(T)": 309.2}], "agreement": {"margin": 4.0, "all methods": {"on_each_member's_sign": {"agree": 3, "disagree": 0}, "on_each_pair's_order": {"agree": 3, "disagree": 0}}, "PBE0-D3(BJ) against ωB97M-V": {"on_each_member's_sign": {"agree": 3, "disagree": 0}, "on_each_pair's_order": {"agree": 3, "disagree": 0}, "mean_difference": -13.2, "mean_absolute_difference_as_percent_of_the_mean_size": 3.6, "mean_absolute_difference_in_changes_between_members_as_percent_of_their_mean_size": 11.4}, "r²SCAN-D4 against ωB97M-V": {"on_each_member's_sign": {"agree": 3, "disagree": 0}, "on_each_pair's_order": {"agree": 3, "disagree": 0}, "mean_difference": -24.7, "mean_absolute_difference_as_percent_of_the_mean_size": 6.8, "mean_absolute_difference_in_changes_between_members_as_percent_of_their_mean_size": 11.2}, "ωB97M(2) against ωB97M-V": {"on_each_member's_sign": {"agree": 3, "disagree": 0}, "on_each_pair's_order": {"agree": 3, "disagree": 0}, "mean_difference": 5.13, "mean_absolute_difference_as_percent_of_the_mean_size": 1.4, "mean_absolute_difference_in_changes_between_members_as_percent_of_their_mean_size": 6.7}, "CCSD(T) against ωB97M-V": {"on_each_member's_sign": {"agree": 3, "disagree": 0}, "on_each_pair's_order": {"agree": 3, "disagree": 0}, "mean_difference": -1.93, "mean_absolute_difference_as_percent_of_the_mean_size": 1.1, "mean_absolute_difference_in_changes_between_members_as_percent_of_their_mean_size": 9.1}}}, {"quantity": "the length of the bond that breaks, in Å", "methods_and_checks": ["Relaxed in PBE0-D3(BJ), in the DFT code. On 33 measured gas-phase bond lengths, PBE0-D3(BJ) is off by a mean of 0.009 Å (0.5%), and passes the marks that were set beforehand."], "members": [{"member": "SiH3(NH2)", "PBE0-D3(BJ)": 1.721}, {"member": "GeH3(NH2)", "PBE0-D3(BJ)": 1.839}, {"member": "SnH3(NH2)", "PBE0-D3(BJ)": 2.036}]}]}